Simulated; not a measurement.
{"fragment": "SiCl4", "formula": "SiCl4", "covered_by": "C6H6*, 3 in the cell, or 1.7 a nm²", "abbreviations": {"C6H6": "benzene, C6H6"}, "face": "C54-TiSi₂(111)", "about": "Part of a network of reactions for the thermal atomic layer deposition of TiSi2 on itself. The slab was cut from the crystal at rev-vdW-DF2's lattice (a = 4.805, b = 8.267, c = 8.541 Å), and is 6.9 Å thick, with its lowest 42% of atoms held and Si outermost. In rev-vdW-DF2 it had the lowest surface energy of 26 endings of 9 low-index faces that aren't polar, each in its smallest cell, at chemical potentials midway between those of the film's equilibria with its two neighbouring solids. In rev-vdW-DF2's tests of this slab with Cl, CO and an adatom, a finer k-mesh than the energies' moved an energy of adsorption by up to 0.01 eV (1.1%), a wider cell (where the site was the same) by 0.006 eV (0.5%), and more held layers by 0.04 eV (3.5%), where the percentages are of those energies' mean size. The film is taken to be this form of the crystal, though it may grow in another, or be amorphous.", "method": "Plane-wave PAW DFT in our DFT code. rev-vdW-DF2 made the structures and vibrations, from starts that learned potentials proposed, and r²SCAN+rVV10, optB88-vdW and RPBE are single points on those structures. optB88-vdW is close kin to rev-vdW-DF2, so their agreement shows little. RPBE has no dispersion, so it binds large fragments too weakly, to the slab and to each other. A star marks what is adsorbed. Energies are electronic, with no zero-point energy unless they say so. PET-MAD ran with D3 dispersion. The slab is Ti32Si64, with its lowest 40 atoms held, in a cell of 1.82 nm² by 25 Å, with a dipole correction. Its k-mesh is 2×2 shifted for structures and 2×2 shifted for energies, which are extrapolated from a Gaussian smearing of 0.2 eV. Each energy had a search for lower electronic states. rev-vdW-DF2's also tested for a magnet, and the other methods have spin only where it found one. In a bond or a structure the slab's atoms are marked (s) and the layer's (l), and z is from the slab's highest atom under the layer alone. Atoms count as bonded within 1.22 times the sum of their covalent radii plus 0.1 Å, and hollows of different stacking aren't told apart. Wavenumbers are with the slab held still, so by the reduced mass the stretch of a bond to one of its atoms is too low, by up to about half where that atom is much the lighter. The layer is held still too, so the stretch of a heavy atom's bond to one of its light atoms can be several times too low. The layer's copies are spectators, and whatever the equation names is added to them. Every structure has that same count, which stay whole on the slab but are arranged anew, and its energy is taken against the layer alone, as its own search arranged it, which needn't be the lowest way. What is added can squeeze the spectators into the rest of a small cell, which can cost more than on a wide face at this coverage. Only a metal atom that is added, bare or in a complex, may bond to spectators, and not if one of its ligands is their like. Any other bond to one counts as another species, and so as another step. Whether such a layer would form, or last at a process's temperature, isn't tested here.", "the_layer_alone_in_rev-vdW-DF2": {"copies_by_their_bonds": {"no bond to the slab": 3}}, "known_errors": ["Against 9 binding energies of H, O and small molecules on Ru, Rh and Ir, derived from measurements, the mean absolute error was 0.33 eV (29% of the mean size) in rev-vdW-DF2, 0.49 (43%) in r²SCAN+rVV10, 0.33 (29%) in optB88-vdW and 0.29 (25%) in RPBE. In rev-vdW-DF2, all of them were too strong. RPBE's error is mostly that of NH₃ and two alkanes, which it binds too weakly or not at all. In rev-vdW-DF2, 7 differences between them of over 0.2 eV (0.61 on average) were 25% off, and 100% had the right sign. So rev-vdW-DF2 missed our pass mark (0.2 eV and 25%, with differences under 50% off and 85% right in sign). Trends between faces are barely tested. No measured case had a halogen, a precursor or a large ligand, or was on Mo or a compound.", "That check is of clean faces. Among spectators only two values were checked, water's binding among O on Ru and CO's barrier to burning among O on Rh (with 0.44 of a layer, against the measured 0.5), and the mean absolute error was 0.18 eV (20% of the mean size) in rev-vdW-DF2, 0.33 (37%) in r²SCAN+rVV10, 0.18 (21%) in optB88-vdW and 0.27 (30%) in RPBE. These are too few for a pass.", "A lower arrangement may exist. A fragment that is no step's reactant has seldom had such a start.", "Of 161 random states and tops on covered faces, a search twice as long from another seed found one lower by over 0.1 eV for 29 (18%), by 1.12 eV at most, and only a higher one for 25. It found one for 1 of the 2 that had none.", "In 14 random cases with no spin in the narrower cells, VASP's r²SCAN+rVV10 gave the saddles' heights over their two ends within 0.008 eV of this program's on average (1.0% of their mean size), and 0.04 eV at worst."], "search": "The learned potential PET-MAD relaxed 56 starts, and then 32 changes to the lowest. The starts brought the free molecule down onto the layer or into a hole in it, or took its poses from the clean face, so a lower form may lie behind a barrier. Another learned potential relaxed the lowest again. DFT relaxed 4 of the proposed structures.", "reaction": "SiCl4(g) → SiCl4*", "its_energy_eV": {"covered": {"rev-vdW-DF2": -0.51, "r²SCAN+rVV10": -0.48, "optB88-vdW": -0.69, "RPBE": 0.16, "range": "0.85 eV, 185% of their mean size (0.21 eV without RPBE)", "signs": "differ, but only by RPBE's"}, "clean": {"rev-vdW-DF2": -0.38, "r²SCAN+rVV10": -0.39, "optB88-vdW": -0.49, "RPBE": 0.21}}, "rise_from_the_clean_face_eV": {"rev-vdW-DF2": -0.13, "r²SCAN+rVV10": -0.09, "optB88-vdW": -0.2, "RPBE": -0.05, "range": "0.15 eV, 128% of their mean size (0.11 eV without RPBE)", "signs": "agree"}, "in_rev-vdW-DF2": {"bonded": "it lies clear of the slab", "bonded_on_the_clean_face": "no bond to the slab", "bonds_to_the_slab_Å": "none, and the nearest contact is 3.86 Å", "own_bonds_Å": {"Cl1–Si2": 2.04, "Si2–Cl3": 2.04, "Si2–Cl4": 2.03, "Si2–Cl5": 2.04}, "bader_charge_e": -0.05, "bader_charges_e": {"Cl1": -0.73, "Si2": 2.86, "Cl3": -0.73, "Cl4": -0.71, "Cl5": -0.73}, "work_function_eV": {"the_layer_alone": 4.35, "with_it": 4.33}, "wavenumbers_cm-1": "17 20 28 32 34 36 138 140 203 206 207 392 574 577 591", "to_the_nearest_spectators_Å": ["Cl3–H(l) 3.07", "Cl5–H(l) 3.22", "Cl1–H(l) 3.30"], "structure_Å": "Cl1 0.00 0.00 3.19; Si2 -0.98 1.69 3.78; Cl3 0.03 3.33 3.11; Cl4 -1.10 1.73 5.81; Cl5 -2.86 1.69 2.98; H(l) 2.85 2.14 2.84; H(l) -2.90 -1.52 3.24; H(l) -0.34 -3.27 3.54"}, "notes": ["Some of the clean face's values are from a cell of another width."], "run_times": ["a search for a fragment's layers with the learned potential PET-MAD (192 atoms): 5,663 s on 16 vCPUs (AMD EPYC).", "anneals by molecular dynamics, and relaxations with a learned potential, and not DFT (132 atoms): 143 s on one shared H100.", "relaxations with a learned potential, and not DFT, 2 runs (132 to 137 atoms): 3 to 4 s each on one shared H100.", "rev-vdW-DF2 relaxation of a slab in our DFT code, 8 runs (132 to 137 atoms): 192 to 464 s each on 16 vCPUs (AMD EPYC, Intel Xeon).", "rev-vdW-DF2 single point on a slab in our DFT code, with a search for lower electronic states, 3 runs (132 to 137 atoms): 32 to 344 s each on 16 vCPUs (AMD EPYC).", "a search for a fragment's poses with the learned potential PET-MAD (101 atoms): 699 s on 16 vCPUs (Intel Xeon).", "a search for a fragment's poses among spectators with the learned potential PET-MAD (137 atoms): 668 s on 16 vCPUs (AMD EPYC).", "r²SCAN+rVV10 single point on a slab in our DFT code, with a search for lower electronic states, 2 runs (132 to 137 atoms): 161 to 360 s each on 16 vCPUs (AMD EPYC, Intel Xeon).", "optB88-vdW single point on a slab in our DFT code, with a search for lower electronic states, 2 runs (132 to 137 atoms): 52 to 65 s each on 16 vCPUs (AMD EPYC, Intel Xeon).", "RPBE single point on a slab in our DFT code, with a search for lower electronic states, 2 runs (132 to 137 atoms): 41 to 50 s each on 16 vCPUs (AMD EPYC, Intel Xeon).", "rev-vdW-DF2 force constants of an adsorbate by finite differences in our DFT code (137 atoms): 805 s on 16 vCPUs (Intel Xeon)."]}